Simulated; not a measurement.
{"formula": "Y3MgCu2AgIn2", "space_group": "Amm2", "property": "optical response and colour of a metal", "method": {"name": "r²SCAN", "program": "dft", "known_error": "In our tests on 21 metals, its reflectance near 633 nm missed the measured one by 4 percentage points in the median, but by 19 to 28 in copper, TiN and AuAl₂, and in an earlier test by 38 in VN."}, "notes": ["The spectrum is that of independent particles, without local fields or spin–orbit coupling. The free electrons' damping isn't calculated, but taken as 0.1 eV. The transitions between bands are smeared by 0.1 eV, and their lifetimes, which would smooth peaks and dips, are left out.", "A reflectance is a flat surface's at normal incidence, and the colour is that of its mirror reflection in daylight. They and ε are means over polarisations. The film is free-standing and has that mean ε, and the sunlight is AM1.5G. The sphere is far smaller than the wavelength, and a value for a range is a mean over photon energy.", "r²SCAN puts the filled d bands of Cu too high, so any transitions from them begin too low, in a true metal by some tenths of an eV.", "The lowest plasmon is taken as the first energy at which ε₁ rises through zero with an ε₂ under 2, or under 5 if that zero is sharp. The strongest peak of energy loss can lie far higher. Over 8 eV ε₁ often grazes zero, so the plasmon can be many eV wide, and another zero could have counted. Its energy hasn't been tested against measurement."], "values": {"unscreened_plasma_energy_of_free_electrons_eV": 3.66, "least_unscreened_plasma_energy_over_polarisations_eV": 2.7, "polarisation_of_plasmon_and_onset": "along a", "lowest_plasmon_eV": 12.12, "interband_onset_eV": null, "reflectance_percent": {"450 nm": 49, "550 nm": 54, "633 nm": 57, "650 nm": 56}, "permittivity_at_633_nm": {"ε1": -2.2, "ε2": 22}, "interband_ε2": {"0.5 eV": 56, "0.75 eV": 36, "1 eV": 30, "1.25 eV": 24, "1.5 eV": 20, "2 eV": 21, "3 eV": 12, "5 eV": 6.9}, "plasmonic_quality_−ε1/ε2_at_633_nm": 0.1, "colour_CIELAB": {"L*": 79, "a*": 1, "b*": 5, "C*": 5}, "sunlight_absorbed_by_an_opaque_piece_percent": 42, "daylight_through_a_10_nm_film_percent": 26, "width_of_hyperbolic_range_eV": 0.0, "absorption_of_a_small_sphere_in_water_um2_per_um3": {"400 to 700 nm": 18, "700 to 1350 nm": 6.2}, "mean_interband_ε2_from_800_to_2500_nm": 31}, "structure": {"cell": {"a": 4.057, "b": 12.989, "c": 7.471}, "sites": [["Y", "2a", 0, 0, 0], ["Y", "4d", 0, 0.2084, 0.3791], ["Mg", "2b", 0.5, 0, 0.3341], ["Cu", "4e", 0.5, 0.1653, 0.0855], ["Ag", "2a", 0, 0, 0.5804], ["In", "4e", 0.5, 0.1308, 0.7139]], "relaxed_in": "r²SCAN", "starting_structure": "a calculated one from the Open Quantum Materials Database"}, "ground_state": {"method": "r²SCAN", "program": "dft", "energy_above_hull_meV_per_atom": 37, "magnetic_order": "none"}, "notes_on_the_results": {"notes": ["The free electrons' plasma energy is 3.66 eV (5.1 along a, 2.7 along b and 2.7 along c). The plasmon is given for light polarised along a, where the crystal conducts best. That polarisation's ε₁ first rises through zero at 2.70 eV, but with an ε₂ of 9.7 that is too damped to count as a plasmon. The lowest zero that is sharp, or has little loss, is the plasmon at 12.12 eV.", "For light polarised along a, the ε₂ of the transitions between bands is already over 1 at 0.3 eV, the lowest energy that is looked at, so no onset is given. A clear window, in which it stays under 1 just above the plasmon, is looked for only where the plasmon lies under 5 eV.", "At 633 nm, depending on the polarisation, it reflects 56% along a, 62% along b and 53% along c, a contrast of 8 points by the unrounded values.", "The absorption of a small sphere of it in water has no strong, clear peak between 0.5 and 5 eV, but rises to 76 μm² per μm³ by 5 eV. The sphere's plasmon needs ε₁ near −3.5 and a small ε₂.", "From 1.15 eV to 1.94 eV, ε₁ is negative for one polarisation and positive for another, and that is the widest of several such stretches. But to count as hyperbolic it has to be larger in size than ε₂ in both, and no such range is 0.05 eV wide. Within that stretch it comes nearest at 1.68 eV, where ε is −4.9 + 16i along a, 4.4 + 25i along b and −0.74 + 19i along c."]}, "run_times": {"this_property": ["r²SCAN single point with independent-particle optics (9 atoms, 288 k-points, 72-point k-mesh for the optics, 136 bands, k·p interpolation between the k-points): 1.8 min on 4 vCPUs (AMD EPYC)."]}}